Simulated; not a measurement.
{"formula": "Cd2GeSiAs4", "space_group": "I-4", "property": "point defect", "of": {"defect": "Ge on Si's site"}, "method": {"name": "HSE06 supercell at one k-point, with the atoms held where r²SCAN+rVV10 left them after a search in PBEsol, and corrected for its size", "program": "VASP 6.6.1, with our DFT code for the band gap and the permittivities, and pydefect 0.10.1 for the correction", "known_error": "This sort of defect wasn't checked systematically, but donors' levels deeper than 0.1 eV were 0.3 eV from measured ones on average, and anion vacancies' 0.5 eV."}, "notes": ["Charges from +2 to −2 were calculated, in a supercell of 48 atoms whose images lie 10.9 Å apart. There, at one mean-value k-point, away from Γ, VASP relaxed 17 defect structures with PBEsol, and then, with r²SCAN+rVV10, the best at each charge that the defect held. A relaxation stops, often at its first step in the second functional, once it is predicted to gain under 4 meV more in the first or 8 meV in the second, and that gain is counted. One that runs out of steps may have up to 50 meV left. The size correction (after Kumagai and Oba) uses a static permittivity of 14.9 to 15.0 by axis.", "An electron that might trap itself beside it wasn't sought. Only the nearest neighbours are listed, so longer bonds may be left out."], "caution": "The crystal's structure or ground state is in some doubt; see the notes after the results.", "values": {"host_band_gap_eV": 1.01, "stable_charges": [0], "transition_levels": []}, "structure": {"cell": {"a": 5.927, "c": 11.061}, "sites": [["Cd", "2a", 0, 0, 0], ["Cd", "2c", 0, 0.5, 0.25], ["Ge", "2b", 0, 0, 0.5], ["Si", "2d", 0, 0.5, 0.75], ["As", "8g", 0.2158, 0.2557, 0.6278]], "relaxed_in": "r²SCAN+rVV10", "starting_structure": "a calculated one from the Open Quantum Materials Database"}, "ground_state": {"method": "r²SCAN+rVV10", "program": "our DFT code", "energy_above_hull_meV_per_atom": 0, "magnetic_order": "none"}, "notes_on_the_results": {"notes": ["VASP then ran HSE06 on two of the defect's structures and on the perfect cell, with the atoms held. Those are the states that were stable in r²SCAN or might become so, and the hybrid hasn't tested any other charge. The valence-band top is the perfect cell's highest level, moved by r²SCAN's step from its k-point to the true top, and the gap of 1.0 eV is HSE06's by our DFT code.", "The defect is neutral at every Fermi level, with no level found in the gap. No positive state was found to be stable in the gap (though the crossing (+1/0) lies only 0.31 eV inside the valence band). No negative state was found to be stable in the gap.", "Counting from the valence-band top, the study from r²SCAN+rVV10's energies, in the same gap, has no level in the gap.", "At a charge of 0, it has 4 As at 2.43 Å, where Si had 4 As at 2.36 Å.", "The remaining notes are on the crystal's structure and ground state.", "At its size, the gap in r²SCAN+rVV10 is typically 20 to 40% too narrow, by our tests, and can be under half the real one."]}, "run_times": {"this_property": ["Our DFT code, r²SCAN single point, 2 runs (8 atoms): 8 s (4×4×4 k-mesh) and 16 s (200 k-points) on 4 vCPUs (AMD EPYC).", "Our DFT code, r²SCAN single point with band energies, 3 runs (8 atoms): from 13 s (128 k-points, bands at 3 k-points) to 30 s (128 k-points, bands at 97 k-points) on 4 vCPUs (AMD EPYC), summing to 56 s.", "Our DFT code, HSE06 single point with band energies (8 atoms, 75 k-points, bands at 2 k-points): 71 s on 16 vCPUs (AMD EPYC).", "Our DFT code, r²SCAN DFPT Γ-point phonons, permittivity and Born charges with their ground state (8 atoms, 200 k-points, further k-points of its own for the field's response): 2.4 min on 16 vCPUs (AMD EPYC).", "pydefect, finite-size charge corrections, 19 runs: 2 to 3 s each on 4 vCPUs (AMD EPYC), summing to 49 s.", "Its runs, timed or not, include those on the perfect crystal, and the semilocal search for the defect's structures."]}}